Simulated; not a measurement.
{"fragment": "RuHF4", "formula": "RuHF4", "face": "Ru(0001)", "about": "Part of a network of reactions for the thermal atomic layer deposition of Ru on itself. The slab was cut from the crystal at rev-vdW-DF2's lattice (a = 2.711, c = 4.276 Å), and is 6.4 Å thick, with its lowest 50% of atoms held. In rev-vdW-DF2's tests of this slab with Cl, CO and an adatom, a finer k-mesh than the energies' moved an energy of adsorption by up to 0.01 eV (0.5%), a wider cell (where the site was the same) by 0.01 eV (0.6%), and more held layers by 0.07 eV (3.3%), where the percentages are of those energies' mean size.", "method": "Plane-wave PAW DFT. rev-vdW-DF2 made the structures and vibrations, from starts that learned potentials proposed, and r²SCAN+rVV10, optB88-vdW and RPBE are single points on those structures. optB88-vdW is close kin to rev-vdW-DF2, so their agreement shows little, and RPBE has no dispersion, so it binds large fragments too weakly. A star marks what is adsorbed. Each fragment is alone in its cell on a clean face, where a film that grows is crowded and rough. Energies are electronic, with no zero-point energy unless they say so. The slab is Ru64, with its lowest 32 atoms held, in a cell of 1.02 nm² by 22.5 Å, with a dipole correction. Its k-mesh is 2×2 shifted for structures and 3×3 shifted for energies, which are extrapolated from a Gaussian smearing of 0.2 eV. Each energy had a search for lower electronic states. rev-vdW-DF2's also tested for a magnet, and the other methods have spin only where it found one. Free molecules and solids were relaxed in rev-vdW-DF2 too, in cells and meshes of their own, and each method has one cutoff for them and the slab. Atoms count as bonded within 1.22 times the sum of their covalent radii plus 0.1 Å, and hollows of different stacking aren't told apart. Wavenumbers are with the slab held still, so by the reduced mass the stretch of a bond to one of its atoms is too low, by up to about half where that atom is much the lighter.", "search": "The learned potential PET-MAD relaxed 112 starts, which were made by docking it at random sites. It then tried 96 changes to the lowest. Another learned potential relaxed 144 more starts. DFT relaxed 3 of the proposed structures.", "known_errors": ["Against 9 binding energies of H, O and small molecules on Ru, Rh and Ir, derived from measurements, the mean absolute error was 0.33 eV (29% of the mean size) in rev-vdW-DF2, 0.49 (43%) in r²SCAN+rVV10, 0.33 (29%) in optB88-vdW and 0.29 (25%) in RPBE. In rev-vdW-DF2, all of them were too strong. RPBE's error is mostly that of NH₃ and two alkanes, which it binds too weakly or not at all. In rev-vdW-DF2, 7 differences between them of over 0.2 eV (0.61 on average) were 25% off, and 100% had the right sign. So rev-vdW-DF2 missed our pass mark (0.2 eV and 25%, with differences under 50% off and 85% right in sign). Trends between faces are barely tested. No measured case had a halogen, a precursor or a large ligand, or was on Mo or a compound.", "In all 26 whole reactions that were checked against tabulated enthalpies (of metal halides, carbonyls and RuO₄), all four methods put the way from the gaseous precursor to the film too far uphill, by a mean 1.6 to 1.9 eV a molecule (47% to 57% of the mean size). Their spread doesn't show this error, and how it's shared among the steps is unknown.", "A random 75 early fragments were searched again, about three times as hard and from another seed. In rev-vdW-DF2 that found a state over 0.1 eV lower (3% of a mean formation energy) in 6 of them, by at most 0.8 eV. The larger ones among them had had about 50 to 65 starts on PET-MAD, where later ones have 112."], "first_starts_that_became_something_else_on_PET-MAD": {"RuF4* + H*": 31, "RuHF3* + F*": 10, "RuF3* + F* + H*": 2}, "formation_energy_eV": {"reaction": "Ru(solid) + 4 HF(g) → RuHF4* + 1.5 H2(g)", "rev-vdW-DF2": -0.26, "r²SCAN+rVV10": -0.96, "optB88-vdW": -0.6, "RPBE": 0.91, "range": "1.87 eV, 274% of their mean size (0.70 eV without RPBE)", "signs": "differ, but only by RPBE's"}, "in_rev-vdW-DF2": {"bonded": "Ru to 3 Ru; F to 1 Ru (×3); H to 1 Ru", "bonds_to_the_slab_Å": {"Ru1–Ru(s)": [2.44, 2.54, 2.84], "F2–Ru(s)": [2.1], "F4–Ru(s)": [2.1], "F5–Ru(s)": [2.1], "H6–Ru(s)": [1.86]}, "own_bonds_Å": {"Ru1–F2": 2.13, "Ru1–F3": 1.89, "Ru1–F4": 2.08, "Ru1–F5": 2.02, "Ru1–H6": 1.7}, "bader_charge_e": -1.29, "bader_charges_e": {"Ru1": 1.22, "F2": -0.61, "F3": -0.53, "F4": -0.61, "F5": -0.59, "H6": -0.17}, "work_function_eV": {"clean": 5.3, "with_it": 6.38}, "d_band_centre_of_the_bonded_atoms_when_clean_eV": -1.46, "largest_move_of_a_slab_atom_Å": 0.15, "wavenumbers_cm-1": "59 80 92 141 150 154 192 207 257 330 358 379 403 451 501 598 942 1561", "poses_and_their_eV_above_it_on_the_structures_mesh": [["Ru to 3 Ru; F to 1 Ru (×3); H to 1 Ru", 0.0], ["Ru to 3 Ru; F to 1 Ru (×3); H to 1 Ru", 0.06], ["Ru to 3 Ru; F to 1 Ru (×4)", 0.49]], "structure_Å": "Ru1 0.00 0.00 2.00; F2 -1.15 -1.79 2.06; F3 -0.06 0.24 3.87; F4 -1.84 0.97 2.05; F5 1.72 -1.04 2.16; H6 0.87 1.45 1.84; Ru(s) -1.10 -1.20 0.05; Ru(s) 1.75 -1.12 0.07; Ru(s) 0.39 1.38 0.03; Ru(s) -2.34 1.24 0.03"}, "run_times": ["a search for a fragment's poses with the learned potential PET-MAD (70 atoms): 667 s on 16 vCPUs (AMD EPYC).", "relaxations with a learned potential, and not DFT (70 atoms): 22 s on one shared H100.", "rev-vdW-DF2 relaxation of a slab, 4 runs (64 to 70 atoms): 29 to 121 s each on 16 vCPUs (AMD EPYC, Intel Xeon).", "rev-vdW-DF2 single point on a slab, with a search for lower electronic states, 3 runs (64 to 70 atoms): 16 to 310 s each on 16 vCPUs (AMD EPYC).", "r²SCAN+rVV10 single point on a slab, with a search for lower electronic states, 2 runs (64 to 70 atoms): 130 to 329 s each on 16 vCPUs (AMD EPYC).", "optB88-vdW single point on a slab, with a search for lower electronic states, 2 runs (64 to 70 atoms): 32 to 71 s each on 16 vCPUs (AMD EPYC).", "RPBE single point on a slab, with a search for lower electronic states, 2 runs (64 to 70 atoms): 24 to 100 s each on 16 vCPUs (AMD EPYC, Intel Xeon).", "rev-vdW-DF2 force constants of an adsorbate by finite differences in the DFT code (70 atoms): 399 s on 16 vCPUs (AMD EPYC)."]}